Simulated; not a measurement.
{"formula": "CdAuO2", "space_group": "P-1", "property": "refractive index and optical absorption", "method": {"name": "r²SCAN by independent particles, moved to HSE06's gap, without excitons, local fields, phonons or spin–orbit coupling", "program": "dft", "known_error": "In our tests on 54 crystals with direct gaps over 1.2 eV, it missed the refractive index measured below the gap by 3% on average, while Abbe numbers were about a quarter too high, and absorption near the edge was often only half the measured."}, "notes": ["If p, d or f levels of Au form a band edge, spin–orbit coupling mixes them, which can brighten a weak or forbidden transition, though not one that parity forbids, and can shrink the spread between polarisations.", "The onsets share the error of HSE06's gap. In our one test on a compound with trivalent Cu, Ag or Au, the mixed-valent AgO, HSE06's gap was a few tenths of an eV narrower than the measured one, though it often overstates other metals' gaps between d levels.", "The remaining notes are on the crystal's structure and ground state.", "The gap of an oxide of Zn, Cd, In or tetravalent Sn in r²SCAN is often half the real one."], "caution": "Some of these results are doubtful; see the notes after them.", "structure": {"cell": {"a": 4.059, "b": 5.499, "c": 5.989, "alpha": 64.34, "beta": 73.79, "gamma": 86.64}, "sites": [["Cd", "2i", 0.2258, 0.7301, 0.53], ["Au", "1a", 0, 0, 0], ["Au", "1e", 0.5, 0.5, 0], ["O", "2i", 0.1814, 0.1611, 0.1913], ["O", "2i", 0.2188, 0.2806, 0.6413]], "relaxed_in": "r²SCAN", "starting_structure": "a calculated one from the Materials Project"}, "values": {"refractive_index_at_long_wavelengths": 2.43, "electronic_permittivity": 5.92, "refractive_index_at_589_nm": 2.59, "refractive_index_at_589_nm_by_polarisation": {"at 38° from a": 2.33, "at 50° from b": 2.69, "at 11° from c": 2.75}, "birefringence_at_long_wavelengths": 0.316, "birefringence_at_589_nm": 0.418, "abbe_number": null, "onset_of_direct_absorption_at_1_per_μm_eV": 2.78, "onset_above_band_gap_eV": 0.63, "onset_of_direct_absorption_at_10_per_μm_eV": 3.32, "direct_absorption_at_589_nm_per_μm": 0, "efficiency_of_an_ideal_solar_cell_0.5_μm_thick_by_direct_absorption_percent": 5.6}, "ground_state": {"method": "r²SCAN", "program": "dft", "energy_above_hull_meV_per_atom": 53, "magnetic_order": "none"}, "notes_on_the_results": {"notes": ["Every transition is moved up by 1.06 eV, which makes the least direct gap 2.58 eV, as in HSE06. The band gap in HSE06 is 2.16 eV, and without phonons nothing is absorbed between the two.", "The transition across r²SCAN's least direct gap, at Γ, is forbidden or nearly so: its Kane energy 2|p|²/m is under 0.01 eV. The first transition at that point whose mean Kane energy is 1 eV or more lies 1.13 eV higher.", "Some polarisation reaches 1 per μm at 2.73 eV, and at 2.99 eV all of them do, a spread of 0.26 eV. The first polarisation lies at 34° from a and the last at 11° from b, 78° apart.", "Up to 10 eV, the mean ε₂, smoothed by 0.1 eV, has peaks of 6.8 at 4.6 eV and 6.6 at 6.8 eV.", "The mean index rises by 0.1645 from 656 to 486 nm, for an Abbe number of 9.7, which doesn't count, since the crystal absorbs at or near those wavelengths.", "Sunlight (AM1.5G) offers 11.4 mA/cm² above the band gap of 2.16 eV, of which a film 500 nm thick on a mirror, with no reflection at its front, absorbs 3.4 by direct transitions. With only the radiative loss of a perfect absorber with that gap, a film's efficiency would be 5.6%. With so indirect a gap a real film also absorbs with a phonon's help, as silicon does, and could be far more efficient.", "Spin–orbit coupling, which is left out, narrows the least direct gap by 0.05 eV, and may move the onsets by as much.", "In hindsight, the test on AgO probably shows no error of HSE06's.", "The remaining notes are on the crystal's structure and ground state.", "Learned potentials relaxed some other structures of this formula and put them higher, and DFT didn't calculate them, so one may still be lower."]}, "run_times": {"this_property": ["HSE06 single point with band energies (8 atoms, 140 k-points, bands at 6 k-points): 43 s on 16 vCPUs (Intel Xeon).", "r²SCAN single point with independent-particle optics (8 atoms, 175 k-points, 77 bands, k·p interpolation between the k-points): 80 s on 4 vCPUs (Intel Xeon).", "r²SCAN single point with independent-particle optics (8 atoms, 175 k-points, 1 k-point for the optics, 13 empty bands): 34 s on 4 vCPUs (Intel Xeon).", "Together these used 19 vCPU-minutes."]}}